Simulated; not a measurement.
{"material": "amorphous Ge₂₈Se₃₆Te₃₆", "family": "selector and phase-change alloys", "design": {"base": "Te", "second": "Ge", "second_percent": 28, "third": "Se", "third_percent": 36, "fourth": null, "fourth_percent": 0}, "nominal_atomic_percent": {"Ge": 28.0, "Se": 36.0, "Te": 36.0}, "method": "One cell of this glass, which learned potentials quenched from the melt and DFT then relaxed. One cell's values scatter about the glass's. The melts were cooled under a load, which was chosen to bring six trial glasses near their measured densities. So fast a quench leaves more disorder than a real glass has, and the composition may really crystallise or unmix. VASP then calculated the cells in r²SCAN+rVV10 at one k-point, without spin. A cell counts as relaxed if no force is over 0.15 eV/Å. A learned potential proposes how the ions follow a strain or a field, and directions in which it slides are pinned. That can leave one cell's modulus a fifth too high. The moduli are Voigt's averages, an upper bound. Neighbours are counted within 0.4 Å of the sum of their covalent radii but not across four-membered rings, and their means are over the atoms. The mean bond length averages each kind of bond's median. The formation energy is from the elements' crystals and molecules, whose runs had their own cutoff and k-meshes, with no correction. The electrons' responses are plain r²SCAN's. The spectrum is of independent electrons on a finer mesh, with the empty bands raised by HSE06's shift. Tauc's line is fitted where α is 100,000 to 400,000 per cm. The index is at 1550 nm, from that spectrum alone. The index leaves out the defects' absorption, below the Tauc gap or under 0.25 eV in r²SCAN. A nearly gapless cell's index can be a fifth from the others'.", "check_against_measurements": {"summary": "Against measurements on chalcogenide films and glasses, this method's mean error, and its root-mean-square error in a change, were: density 3% low and 4% (32 cases, and 1 with no value); Young's modulus 14% low and 20% (32 cases); index 7% high and 11% (18 cases); dielectric constant κ 4% high and 24% (8 cases, and 2 with no value); Tauc gap 22% low and 29% (27 cases). Over amorphous materials of all sorts, they were 1% high and 2% for 50 bond lengths, and 1% high and 13% for 53 coordination numbers. Between like materials the Tauc gap did no better than predicting no change. There were too few cases to judge dielectric constant κ. No formation energy or thermal conductivity was compared.", "properties": {"density": {"bar": "met", "least_change_taken_as_resolved": "10%"}, "Young's modulus": {"bar": "missed, with an error in a change of 20%, against a bar of 13% and 44% for predicting no change", "least_change_taken_as_resolved": "22%"}, "refractive index": {"bar": "missed, with an error in a change of 11%, against a bar of 3.5% and 22% for predicting no change", "least_change_taken_as_resolved": "13%"}, "mean bond length": {"bar": "missed, with an error in a change of 2.7% among films, against a bar of 2% and 22% for predicting no change", "least_change_taken_as_resolved": "4%"}, "mean coordination number": {"bar": "missed, with an error in a change of 13% (15% among films), against a bar of 10% and 69% for predicting no change", "least_change_taken_as_resolved": "17%"}}, "failed": {"Tauc gap, between like materials": "an error in a change of 29%, against a bar of 9% and 24% for predicting no change"}}, "atoms_in_the_cell": {"Ge": 28, "Se": 36, "Te": 36}, "density_g_per_cm3": 4.79, "youngs_modulus_gpa": 16.361, "mean_coordination": 2.6, "mean_bond_length_angstrom": 2.516, "formation_energy_ev_per_atom": -0.084, "static_dielectric_constant": 12.927, "refractive_index": 3.121, "tauc_gap_ev": 1.073, "bulk_modulus_gpa": 13.319, "shear_modulus_gpa": 6.316, "electronic_dielectric_constant": 8.929, "hse06_gap_between_levels_at_gamma_ev": 0.817, "failures": [], "structure_from_the_learned_potential": {"cubic_cell_side_angstrom": 14.848, "positions_angstrom": {"Ge": [[13.993, 13.639, 9.758], [2.771, 5.55, 2.461], [0.979, 14.238, 6.833], [12.165, 6.825, 4.095], [12.92, 3.405, 2.663], [11.424, 7.253, 12.003], [8.472, 11.892, 0.59], [8.949, 12.219, 7.878], [3.131, 12.815, 2.46], [8.636, 2.171, 7.395], [11.378, 6.16, 0.67], [6.893, 0.281, 6.813], [13.243, 5.886, 9.244], [9.119, 8.619, 4.974], [3.712, 2.115, 6.976], [11.377, 14.329, 1.576], [0.151, 13.285, 0.378], [2.06, 5.977, 8.808], [7.612, 11.067, 11.649], [2.25, 10.706, 1.444], [9.272, 8.82, 14.294], [3.932, 9.973, 10.693], [1.099, 11.029, 8.5], [4.298, 7.18, 8.358], [4.529, 6.918, 4.685], [10.662, 14.483, 8.992], [1.288, 11.298, 4.908], [9.794, 4.758, 9.848]], "Se": [[10.976, 13.174, 7.069], [5.091, 0.717, 8.345], [2.202, 6.448, 4.597], [1.547, 9.934, 10.539], [9.086, 6.641, 0.284], [12.79, 8.509, 5.647], [11.202, 0.496, 14.263], [1.314, 11.446, 14.254], [2.199, 0.938, 5.518], [13.654, 11.501, 8.787], [10.857, 4.123, 1.778], [9.017, 12.563, 13.246], [9.823, 6.501, 4.143], [14.224, 0.539, 8.138], [9.021, 3.512, 5.483], [7.138, 9.228, 13.39], [5.094, 3.205, 5.358], [0.636, 9.993, 3.035], [14.504, 12.953, 5.335], [10.914, 1.857, 8.204], [1.402, 14.39, 2.1], [1.382, 9.641, 6.594], [5.406, 5.904, 6.689], [11.99, 14.118, 10.916], [12.953, 7.946, 10.364], [8.469, 13.812, 9.642], [11.264, 5.32, 8.032], [9.801, 10.091, 1.362], [3.584, 8.825, 0.814], [9.267, 6.642, 11.178], [0.028, 6.655, 7.671], [12.754, 7.62, 1.911], [2.452, 12.986, 8.275], [12.503, 5.698, 13.473], [3.373, 12.433, 4.768], [11.104, 9.387, 12.924]], "Te": [[6.017, 1.019, 4.384], [9.255, 3.435, 13.639], [7.319, 9.435, 3.247], [9.129, 13.439, 2.59], [1.182, 13.793, 11.381], [4.992, 12.088, 11.694], [1.944, 3.373, 8.415], [6.62, 4.181, 13.091], [12.141, 1.049, 3.62], [14.199, 4.071, 10.805], [2.04, 3.043, 2.337], [5.37, 5.742, 2.499], [5.95, 11.291, 0.537], [3.189, 2.057, 11.411], [9.043, 1.514, 3.918], [7.034, 12.577, 6.167], [4.91, 9.717, 8.329], [3.066, 4.278, 13.135], [10.572, 2.699, 11.225], [1.402, 6.044, 11.441], [7.483, 3.822, 9.057], [13.586, 4.744, 4.789], [8.694, 0.538, 13.745], [8.166, 8.164, 7.367], [5.153, 2.703, 0.097], [1.762, 7.025, 0.523], [14.694, 0.256, 13.379], [4.381, 0.471, 13.47], [12.869, 12.244, 1.441], [9.661, 9.88, 8.806], [4.104, 7.75, 12.168], [14.714, 3.435, 0.735], [11.132, 10.264, 4.836], [5.589, 6.248, 10.393], [5.022, 9.439, 4.75], [5.387, 13.788, 1.693]]}}, "structure_relaxed_by_dft": {"cubic_cell_side_angstrom": 14.863, "positions_angstrom": {"Ge": [[13.971, 13.657, 9.792], [2.688, 5.597, 2.532], [0.95, 14.192, 6.883], [12.176, 6.838, 4.152], [12.926, 3.4, 2.732], [11.493, 7.235, 12.117], [8.462, 11.967, 0.547], [9.012, 12.224, 7.84], [3.083, 12.797, 2.423], [8.614, 2.165, 7.524], [11.331, 6.104, 0.738], [6.926, 14.848, 7.012], [13.282, 5.851, 9.32], [9.131, 8.652, 5.008], [3.713, 1.976, 7.036], [11.368, 14.447, 1.553], [0.11, 13.379, 0.355], [2.154, 5.904, 8.768], [7.763, 11.077, 11.587], [2.155, 10.718, 1.462], [9.321, 8.825, 14.371], [3.973, 9.97, 10.692], [1.078, 11.023, 8.538], [4.364, 7.137, 8.355], [4.528, 6.881, 4.738], [10.679, 14.612, 8.991], [1.324, 11.268, 4.946], [9.795, 4.885, 9.888]], "Se": [[10.994, 13.348, 7.041], [4.912, 0.615, 8.518], [2.172, 6.523, 4.668], [1.576, 9.949, 10.576], [9.053, 6.661, 0.383], [12.809, 8.567, 5.666], [11.215, 0.589, 14.223], [1.224, 11.487, 14.281], [2.176, 0.852, 5.544], [13.643, 11.492, 8.843], [10.844, 4.047, 1.838], [9.134, 12.559, 13.226], [9.84, 6.498, 4.247], [14.181, 0.507, 8.113], [8.899, 3.564, 5.556], [7.237, 9.232, 13.336], [5.099, 3.007, 5.382], [0.588, 9.979, 3.089], [14.516, 12.865, 5.405], [11.057, 2.026, 8.397], [1.288, 14.338, 2.214], [1.397, 9.611, 6.642], [5.534, 5.887, 6.676], [11.943, 14.066, 10.94], [13.046, 7.897, 10.487], [8.435, 13.944, 9.544], [11.306, 5.411, 8.077], [9.769, 10.166, 1.397], [3.5, 8.844, 0.797], [9.316, 6.733, 11.29], [0.058, 6.678, 7.776], [12.725, 7.584, 1.941], [2.446, 12.969, 8.313], [12.463, 5.593, 13.561], [3.404, 12.428, 4.743], [11.289, 9.323, 13.171]], "Te": [[5.944, 0.783, 4.413], [9.206, 3.451, 13.734], [7.28, 9.383, 3.247], [9.081, 13.573, 2.533], [1.185, 13.904, 11.355], [5.149, 12.168, 11.415], [1.795, 3.577, 7.685], [6.585, 4.296, 13.272], [12.286, 1.015, 3.619], [14.188, 3.974, 10.847], [1.978, 3.096, 2.417], [5.294, 5.755, 2.518], [5.946, 11.294, 0.335], [3.828, 2.391, 11.094], [8.73, 1.578, 4.018], [7.119, 12.183, 6.137], [4.915, 9.702, 8.326], [2.975, 4.201, 13.119], [10.532, 2.731, 11.148], [1.375, 5.891, 11.413], [7.496, 4.069, 9.095], [13.623, 4.764, 4.851], [8.714, 0.609, 13.677], [8.271, 8.264, 7.457], [5.178, 2.603, 0.02], [1.7, 7.024, 0.537], [0.038, 0.418, 13.412], [4.521, 0.528, 13.077], [12.772, 12.299, 1.22], [9.926, 9.954, 8.767], [4.059, 7.786, 12.2], [14.692, 3.508, 0.793], [11.152, 10.29, 4.81], [5.619, 6.262, 10.458], [4.979, 9.395, 4.729], [5.244, 13.793, 1.437]]}}, "run_times": ["melt and quench on a learned NEP in LAMMPS, and an anneal on PET-MAD-S 1.6, 6 runs (100 atoms): 1,349 to 1,398 s each on 4 vCPUs (AMD EPYC).", "r²SCAN+rVV10 relaxation in VASP, 6 runs (100 atoms): 503 to 2,168 s each on 16 vCPUs (AMD EPYC, Intel Xeon).", "r²SCAN response to a field in VASP, with no result, 2 runs: 100 to 101 s each on 16 vCPUs (AMD EPYC).", "r²SCAN+rVV10 elastic constants in VASP, 6 runs (100 atoms): 1,212 to 2,343 s each on 16 vCPUs (AMD EPYC).", "HSE06 levels in VASP, 4 runs (100 atoms): 173 to 261 s each on 16 vCPUs (AMD EPYC).", "r²SCAN optical spectrum in VASP, 4 runs (100 atoms): 747 to 1,306 s each on 16 vCPUs (AMD EPYC).", "r²SCAN response to a field in VASP, 2 runs (100 atoms): 1,309 to 4,167 s each on 16 vCPUs (AMD EPYC, Intel Xeon).", "r²SCAN+rVV10 force constants in VASP, 2 runs (100 atoms): 590 to 879 s each on 16 vCPUs (AMD EPYC)."]}